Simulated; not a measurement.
{"formula": "Sc2TiNbN4", "space_group": "P2/m", "property": "relaxed structure and formation energy", "method": {"name": "r²SCAN", "program": "dft", "known_error": "On compounds other than oxides and halides in our tests, it missed measured formation enthalpies by 0.06 eV per atom and volumes by 1.6% on average. Its competing phases and elements may have used any of our builds. Put on one zero, their energies agreed within 0.13 meV per atom in nine of ten, but about one magnetic run in fifty ended in another state."}, "notes": ["A learned potential took the relaxation's first steps, and DFT finished it. No distortion of lower symmetry was looked for, except any that an order of spins or orbitals brings, so the crystal may be unstable against one.", "The hull is built from a list of measured and predicted phases of these elements, in the same method. Most of those were relaxed by a learned potential and then loosely by DFT, which in a few left the potential's cell as it was.", "In our tests the cohesive energies of 22 transition metals missed by 0.4 eV per atom on average, and a compound carries its elements' errors in proportion.", "The states at the Fermi level are averaged over about 0.1 eV.", "A label such as Sc1 counts that element's sites, in the structure's order.", "The formation energy is relative to hcp Sc (ferromagnetic in r²SCAN, unlike the real metal; the moments lower that metal by about 40 meV per Sc atom), ω-Ti (lower in r²SCAN than its usual form), bcc Nb and N₂ molecules.", "Our list of phases has no other structure of this formula, so none was compared."], "structure": {"cell": {"a": 5.366, "b": 3.094, "c": 5.415, "beta": 109.19}, "sites": [["Sc", "1a", 0, 0, 0], ["Sc", "1e", 0.5, 0.5, 0], ["Ti", "1f", 0, 0.5, 0.5], ["Nb", "1g", 0.5, 0, 0.5], ["N", "2m", 0.243, 0, 0.7396], ["N", "2n", 0.2479, 0.5, 0.2559]], "relaxed_in": "r²SCAN", "before_relaxation": {"source": "a calculated one from the Alexandria database", "space_group": "P2/m", "cell": {"a": 5.4, "b": 3.108, "c": 5.448, "beta": 109.2}, "sites": [["Sc", "1a", 0, 0, 0], ["Sc", "1e", 0.5, 0.5, 0], ["Ti", "1f", 0, 0.5, 0.5], ["Nb", "1g", 0.5, 0, 0.5], ["N", "2m", 0.2419, 0, 0.7406], ["N", "2n", 0.247, 0.5, 0.2547]]}}, "values": {"formation_energy_eV_per_atom": -1.898, "energy_above_hull_meV_per_atom": 72, "cohesive_energy_eV_per_atom": 6.69, "band_gap_eV": 0.0, "states_at_fermi_level_per_eV_per_atom": 0.36, "unenhanced_sommerfeld_coefficient_mJ_per_K2_per_mol_of_atoms": 0.85, "density_g_per_cm3": 5.61, "volume_Å3_per_atom": 10.61, "magnetic_order": "none", "dimensions_of_bonding": 3, "is_polar": false, "nearest_neighbours_Å": {"Ti–N": 2.16, "Nb–N": 2.18, "Sc–N": 2.21}, "neighbours": {"Sc1": "6 N at 2.21 Å, 6 Sc (2 at 3.09 and 4 at 3.10 Å), 4 Ti at 3.12 Å and 2 Nb at 3.12 Å [ScN₆ octahedron]", "Sc2": "6 N (2 at 2.23 and 4 at 2.24 Å), 6 Sc (2 at 3.09 and 4 at 3.10 Å), 4 Nb at 3.12 Å and 2 Ti at 3.12 Å [ScN₆ octahedron]", "Ti": "6 N at 2.16 Å, 2 Ti at 3.09 Å, 4 Nb at 3.10 Å and 6 Sc at 3.12 Å [TiN₆ octahedron]", "Nb": "6 N (2 at 2.18 and 4 at 2.19 Å), 2 Nb at 3.09 Å, 4 Ti at 3.10 Å and 6 Sc at 3.12 Å [NbN₆ octahedron]", "N1": "2 Ti at 2.16 Å, 1 Nb at 2.18 Å and 3 Sc (1 at 2.21 and 2 at 2.24 Å)", "N2": "1 Ti at 2.16 Å, 2 Nb at 2.19 Å and 3 Sc (2 at 2.21 and 1 at 2.23 Å)"}, "lowest_mixture_of_other_formulas": [{"formula": "ScNbN2", "space_group": "P6_3/mmc", "share_of_atoms": 0.5, "formation_energy_eV_per_atom": -1.874, "structure_is_by_analogy": true}, {"formula": "ScTiN2", "space_group": "R-3m", "share_of_atoms": 0.5, "formation_energy_eV_per_atom": -2.065, "structure_is_from": "Alexandria"}], "energy_above_that_mixture_meV_per_atom": 72}, "notes_on_the_results": {"notes": ["Through its 6 N, Sc1 shares edges with 6 Sc, 4 Ti and 2 Nb, and corners with 6 Nb. Through its 6 N, Sc2 shares edges with 6 Sc, 2 Ti and 4 Nb, and corners with 6 Ti. Through its 6 N, Ti shares edges with 6 Sc, 2 Ti and 4 Nb, and corners with 6 Sc. Through its 6 N, Nb shares edges with 6 Sc, 4 Ti and 2 Nb, and corners with 6 Sc.", "No lower state came from starting with parallel or opposed spins."]}, "run_times": {"relaxation_and_ground_state": ["The learned potential PET-MAD, first guess at the structure, which DFT may not use (8 atoms): 12 s on 4 vCPUs (AMD EPYC).", "r²SCAN single point, 7 runs (8 atoms): from 9 s (120 k-points, spin-polarised) to 15 s (384 k-points, spin-polarised, light settings) on 4 vCPUs (AMD EPYC), summing to 83 s.", "r²SCAN single point, 6 runs: from 9 s (8 atoms, 1,008 k-points) to 13 s (16 atoms, 210 k-points, spin-polarised, light settings) on 16 vCPUs (AMD EPYC), summing to 62 s.", "r²SCAN relaxation, 2 runs (8 atoms): 10 s (420 k-points, 5 steps) and 14 s (1,008 k-points, 4 steps) on 16 vCPUs (AMD EPYC).", "r²SCAN single point with band energies (8 atoms, 540 k-points, bands at 690 k-points): 12 s on 16 vCPUs (AMD EPYC).", "Together these used 32 vCPU-minutes."]}}